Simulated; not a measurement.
{"material": "amorphous SiO₂/largely crystalline HfO₂ with an oxide layer of 75% Ga and 25% Mo", "family": "dipole layers between amorphous silica and largely crystalline hafnia", "design": {"dopant": "Mo", "codopant": "Ga", "share": 75}, "added_cations_1e14_per_cm2": {"Ga": 5.44, "Mo": 1.81}, "method": "Learned potentials made this structure. NEP89 quenched the two films, and PET-MAD relaxed them, and then, with every mass set to 25 u, melted the middle of the stack at 5000 K, held it at 3200 K for 4.5 ps, cooled it to 1400 K in 9 ps and then to 100 K, and relaxed it. r²SCAN at 500 eV (PAW, Γ point, dipole correction) then relaxed it for up to 12 steps, towards 0.12 eV/Å. Atoms tagged 0 stayed where the potentials put them, and those tagged 2 moved as one body. The undoped stacks' and crystalline oxides' values were calculated beforehand in the DFT code, with the same PAW files. A threshold shift is the vacuum step of a blank, which is the same stack with a layer of HfO₂, less this stack's.", "check_against_measurements": "This method missed its check: for six elements, differences between mean shifts were 0.32 V off, where 0.25 was allowed and predicting no change gives 0.44. That supports a large change's direction, and not its size. The other quantities are unchecked. No measured shift was compared for Ga. No measured shift was compared for Mo.", "limits": "There is no silicon channel, gate metal or fixed charge, and the layer was put at the interface by hand. The potentials have no explicit long-range electrostatics. PET-MAD's energies favour large dipoles more than r²SCAN's do, so it probably exaggerates differences between layers. The slab's free faces can set its gap. The melt's height is fixed by an assumed volume for each oxide, which the added thickness mostly repeats.", "note": "This is one small glass. Its step scatters from glass to glass by 0.6 to 1.2 V, depending on the layer, so only the mean of many is a prediction. A state's shares are as the DFT code divides it among the atoms, and another division would give other shares.", "zero_of_the_shifts": "The blank only adds HfO₂ to HfO₂, which should shift nothing, yet its vacuum step lies 0.26 ± 0.05 V from that of the stack with no layer, for an unknown cause. So the zero of these shifts is unsure by about that much, and those from the blank were mostly more negative than the measured ones.", "threshold_shift_of_all_cells_V": {"mean": 0.204, "standard_error": 0.068, "cells": 126, "mean_from_the_stack_with_no_layer": 0.467}, "r2SCAN": {"vacuum_step_hafnia_less_silica_eV": -0.671, "slab_gap_eV": 1.72, "highest_filled_state_shares": {"O": 0.96, "Si": 0.0, "Hf": 0.04, "Ga": 0.0, "Mo": 0.0}, "lowest_empty_state_shares": {"O": 0.37, "Si": 0.0, "Hf": 0.02, "Ga": 0.04, "Mo": 0.57}, "threshold_shift_V": -0.624, "largest_force_left_eV_per_angstrom": 0.08, "dopants": {"Ga": {"effective_coordination_number": 3.87, "oxygen_bond_angstrom": 1.84, "share_of_its_oxygens_on_Si": 0.37, "share_of_its_oxygens_on_Hf": 0.47}, "Mo": {"effective_coordination_number": 4.95, "oxygen_bond_angstrom": 1.858, "share_of_its_oxygens_on_Si": 0.0, "share_of_its_oxygens_on_Hf": 0.73}}, "Si_O_Si_bridges": 42, "oxygens_on_one_Si": 12, "O_O_bonds": 0}, "structure_from_the_learned_potentials": {"cell_angstrom": [10.5, 10.5, 29.0], "elements": "O O Si O O O O Si O O O Si O O O Si O Si Si O O O O O O O Si O Si Si O O O Si O O Si O Si O Si O O O O Si O O Si O Si O O O O Si O O Si O O Si Si O O Si Si O Si Si O O O O Hf O O O O O O O O O Hf Hf O Hf Hf O O Hf O Hf O O O Hf O Hf Hf O O O O O O Hf Hf O O O Hf Hf O O Hf O Hf O O Hf O O O Hf O O O O Hf Hf O Hf O O O Hf O O O O Hf Hf Ga Ga O O O O O O O Ga O Mo O Ga Ga O O O O O Mo O Ga", "tags": "10001001100001100100101100100110101011111001100111110011100001001111001122121112221222121112211211212121222122111212121122221221111222112111212111111111111111111111111", "positions_angstrom": [[6.327, 9.072, 9.84], [10.329, 9.98, 5.382], [3.38, 1.358, 6.085], [6.757, 5.049, 8.279], [1.022, 9.725, 9.737], [6.169, 8.656, 5.582], [4.841, 9.188, 7.764], [1.964, 5.07, 14.207], [0.209, 6.884, 10.655], [3.032, 5.545, 5.157], [8.821, 7.913, 5.458], [7.364, 7.682, 6.126], [7.902, 3.769, 6.31], [8.837, 5.515, 12.017], [3.631, 9.532, 10.113], [0.332, 0.782, 6.201], [10.494, 8.426, 7.49], [4.085, 2.018, 9.119], [10.331, 9.633, 8.58], [9.469, 2.91, 8.306], [9.477, 2.522, 10.917], [4.723, 3.605, 8.906], [6.299, 4.879, 10.962], [5.272, 0.922, 9.398], [10.488, 4.592, 6.602], [1.016, 7.548, 5.191], [8.842, 3.32, 9.688], [3.54, 8.05, 5.82], [9.413, 3.357, 6.746], [5.612, 6.176, 14.26], [10.166, 2.561, 13.357], [0.295, 0.471, 7.804], [2.826, 1.509, 10.109], [10.304, 8.426, 5.86], [8.152, 7.3, 10.217], [1.853, 0.997, 5.765], [2.003, 9.308, 13.272], [6.938, 2.91, 16.612], [3.321, 6.705, 12.329], [8.936, 8.278, 13.041], [2.308, 10.454, 10.458], [9.912, 2.078, 5.878], [6.963, 6.157, 5.822], [7.256, 2.932, 9.647], [1.205, 4.748, 9.147], [3.625, 4.202, 5.923], [1.872, 6.428, 7.323], [1.919, 10.379, 12.058], [7.681, 8.439, 9.206], [4.591, 7.065, 13.297], [6.189, 4.138, 9.496], [1.758, 1.294, 15.618], [3.558, 1.579, 7.692], [3.666, 2.724, 5.234], [6.856, 5.82, 13.35], [5.002, 9.811, 9.267], [0.797, 9.138, 14.426], [4.324, 0.111, 5.618], [2.386, 6.914, 5.839], [5.187, 4.408, 6.291], [7.48, 7.823, 7.725], [9.258, 6.195, 10.618], [4.714, 9.126, 6.163], [2.556, 3.998, 7.147], [0.56, 5.821, 13.982], [8.914, 2.233, 12.43], [7.383, 4.817, 12.229], [3.365, 6.561, 10.715], [6.7, 4.818, 6.668], [1.29, 4.928, 7.558], [9.073, 4.928, 9.637], [8.838, 9.598, 9.169], [6.306, 5.768, 23.779], [1.056, 8.522, 22.018], [9.951, 7.454, 14.47], [1.048, 5.794, 21.827], [1.148, 5.262, 18.1], [1.131, 2.13, 19.176], [7.075, 0.289, 16.059], [4.56, 8.524, 22.006], [4.558, 0.549, 21.821], [6.306, 0.518, 23.774], [4.475, 2.886, 16.651], [2.804, 5.769, 23.772], [9.809, 9.642, 22.316], [8.054, 1.805, 23.411], [8.904, 5.919, 15.568], [8.055, 7.054, 23.408], [1.196, 0.196, 19.459], [5.64, 0.947, 18.422], [9.502, 1.401, 15.859], [4.556, 1.806, 23.405], [4.555, 3.272, 22.016], [4.441, 9.404, 19.036], [10.323, 3.79, 16.238], [9.806, 8.206, 23.843], [6.174, 9.715, 20.173], [7.976, 0.039, 19.724], [6.304, 8.209, 23.83], [4.692, 5.853, 19.701], [4.556, 7.059, 23.4], [0.422, 9.904, 17.537], [6.304, 2.959, 23.84], [5.493, 8.929, 17.259], [1.052, 3.27, 22.015], [9.803, 5.765, 23.779], [8.062, 8.519, 22.018], [9.025, 10.152, 16.794], [9.801, 4.388, 22.308], [9.802, 2.957, 23.836], [4.137, 5.292, 17.807], [8.026, 9.182, 18.264], [7.92, 5.41, 19.539], [2.802, 4.39, 22.308], [9.872, 9.988, 20.155], [2.809, 8.208, 23.829], [2.618, 6.529, 17.225], [9.809, 0.516, 23.787], [4.952, 9.115, 15.161], [2.935, 4.588, 20.185], [2.803, 2.958, 23.835], [2.809, 9.641, 22.304], [8.061, 0.543, 21.83], [4.557, 5.794, 21.823], [9.757, 4.571, 20.263], [1.054, 1.805, 23.407], [2.81, 0.517, 23.772], [3.206, 9.731, 14.261], [6.446, 6.997, 19.333], [6.238, 4.489, 20.107], [2.008, 9.887, 16.265], [6.306, 4.39, 22.31], [8.052, 3.265, 22.016], [1.053, 7.056, 23.407], [2.953, 10.445, 17.923], [0.555, 6.98, 16.463], [8.053, 5.793, 21.826], [1.101, 4.028, 19.676], [3.657, 7.512, 19.004], [2.785, 9.78, 20.233], [1.051, 0.547, 21.826], [8.879, 4.229, 18.071], [6.312, 9.641, 22.305], [7.061, 7.534, 17.307], [0.35, 2.442, 14.981], [1.731, 6.131, 10.124], [2.712, 5.676, 15.493], [5.977, 7.274, 15.422], [7.651, 3.286, 12.676], [5.118, 4.809, 14.907], [8.958, 6.659, 18.176], [8.56, 1.274, 18.293], [6.783, 5.527, 17.4], [3.222, 2.362, 15.472], [8.651, 8.456, 15.836], [9.913, 5.553, 16.961], [3.156, 8.241, 16.295], [8.816, 2.692, 17.056], [5.462, 4.517, 16.667], [2.041, 3.439, 14.491], [4.542, 0.714, 15.623], [6.164, 9.525, 13.72], [8.378, 0.729, 12.56], [2.215, 7.844, 12.646], [5.879, 1.4, 16.768], [2.804, 5.253, 12.828], [7.809, 9.651, 13.085]]}, "structure_after_r2SCAN": {"cell_angstrom": [10.5, 10.5, 29.0], "elements": "O O Si O O O O Si O O O Si O O O Si O Si Si O O O O O O O Si O Si Si O O O Si O O Si O Si O Si O O O O Si O O Si O Si O O O O Si O O Si O O Si Si O O Si Si O Si Si O O O O Hf O O O O O O O O O Hf Hf O Hf Hf O O Hf O Hf O O O Hf O Hf Hf O O O O O O Hf Hf O O O Hf Hf O O Hf O Hf O O Hf O O O Hf O O O O Hf Hf O Hf O O O Hf O O O O Hf Hf Ga Ga O O O O O O O Ga O Mo O Ga Ga O O O O O Mo O Ga", "tags": "10001001100001100100101100100110101011111001100111110011100001001111001122121112221222121112211211212121222122111212121122221221111222112111212111111111111111111111111", "positions_angstrom": [[6.31, 9.084, 9.838], [10.329, 9.98, 5.382], [3.38, 1.358, 6.085], [6.757, 5.049, 8.279], [1.018, 9.717, 9.732], [6.169, 8.656, 5.582], [4.841, 9.188, 7.764], [1.564, 5.327, 14.37], [0.11, 6.813, 10.808], [3.032, 5.545, 5.157], [8.821, 7.913, 5.458], [7.364, 7.682, 6.126], [7.902, 3.769, 6.31], [8.588, 5.619, 12.115], [3.611, 9.575, 10.129], [0.332, 0.782, 6.201], [10.494, 8.426, 7.49], [4.086, 2.03, 9.113], [10.331, 9.633, 8.58], [9.469, 2.91, 8.306], [9.341, 2.492, 10.986], [4.723, 3.605, 8.906], [6.171, 4.942, 10.921], [5.268, 0.929, 9.387], [10.488, 4.592, 6.602], [1.016, 7.548, 5.191], [8.807, 3.287, 9.704], [3.54, 8.05, 5.82], [9.413, 3.357, 6.746], [5.337, 6.368, 14.352], [9.841, 2.638, 13.472], [0.295, 0.471, 7.804], [2.816, 1.548, 10.095], [10.304, 8.426, 5.86], [8.108, 7.292, 10.191], [1.853, 0.997, 5.765], [1.716, 9.511, 13.303], [6.439, 3.208, 16.811], [3.028, 6.862, 12.459], [8.46, 8.384, 13.106], [2.278, 10.5, 10.455], [9.912, 2.078, 5.878], [6.963, 6.157, 5.822], [7.214, 2.942, 9.642], [1.174, 4.748, 9.145], [3.625, 4.202, 5.923], [1.872, 6.428, 7.323], [1.809, 10.518, 12.031], [7.664, 8.451, 9.202], [4.299, 7.242, 13.405], [6.163, 4.157, 9.49], [1.292, 1.517, 15.745], [3.558, 1.579, 7.692], [3.666, 2.724, 5.234], [6.488, 5.863, 13.376], [4.982, 9.821, 9.266], [0.432, 9.382, 14.363], [4.324, 0.111, 5.618], [2.386, 6.914, 5.839], [5.187, 4.408, 6.291], [7.48, 7.823, 7.725], [9.139, 6.181, 10.713], [4.714, 9.126, 6.163], [2.556, 3.998, 7.147], [0.168, 6.086, 14.129], [8.652, 2.299, 12.472], [7.136, 4.913, 12.268], [3.179, 6.629, 10.862], [6.7, 4.818, 6.668], [1.29, 4.928, 7.558], [9.044, 4.888, 9.757], [8.833, 9.597, 9.16], [5.862, 6.107, 23.916], [0.612, 8.861, 22.155], [9.575, 7.744, 14.547], [0.604, 6.133, 21.964], [0.692, 5.575, 18.241], [0.681, 2.436, 19.306], [6.618, 0.591, 16.191], [4.116, 8.862, 22.144], [4.114, 0.887, 21.958], [5.862, 0.856, 23.911], [3.979, 3.163, 16.793], [2.36, 6.108, 23.91], [9.365, 9.98, 22.453], [7.61, 2.144, 23.548], [8.461, 6.302, 15.698], [7.611, 7.392, 23.546], [0.748, 0.499, 19.566], [5.1, 1.185, 18.52], [9.027, 1.777, 16.058], [4.112, 2.145, 23.542], [4.111, 3.611, 22.153], [3.992, 9.714, 19.163], [9.896, 4.17, 16.321], [9.362, 8.545, 23.98], [5.724, 10.016, 20.302], [7.536, 0.304, 19.867], [5.86, 8.548, 23.967], [4.253, 6.161, 19.853], [4.112, 7.397, 23.537], [-0.029, 10.222, 17.642], [5.86, 3.298, 23.977], [5.074, 9.15, 17.36], [0.608, 3.608, 22.152], [9.359, 6.103, 23.916], [7.618, 8.857, 22.155], [8.574, 10.468, 16.926], [9.357, 4.727, 22.446], [9.358, 3.296, 23.973], [3.706, 5.57, 17.963], [7.597, 9.472, 18.37], [7.489, 5.724, 19.688], [2.358, 4.729, 22.446], [9.445, 10.286, 20.282], [2.365, 8.547, 23.967], [2.192, 6.796, 17.375], [9.365, 0.855, 23.924], [4.563, 9.336, 15.294], [2.486, 4.922, 20.32], [2.359, 3.297, 23.972], [2.365, 9.98, 22.442], [7.617, 0.882, 21.968], [4.113, 6.132, 21.96], [9.323, 4.899, 20.402], [0.61, 2.144, 23.544], [2.366, 0.856, 23.909], [2.841, 9.95, 14.371], [6.023, 7.304, 19.461], [5.806, 4.811, 20.25], [1.553, 10.106, 16.367], [5.862, 4.729, 22.447], [7.608, 3.604, 22.153], [0.609, 7.394, 23.544], [2.502, 10.68, 18.004], [0.149, 7.314, 16.59], [7.609, 6.132, 21.964], [0.659, 4.336, 19.822], [3.22, 7.81, 19.126], [2.348, 10.111, 20.35], [0.607, 0.886, 21.964], [8.471, 4.542, 18.203], [5.868, 9.98, 22.442], [6.656, 7.786, 17.443], [-0.099, 2.717, 15.141], [1.611, 6.082, 10.216], [2.314, 5.923, 15.654], [5.702, 7.524, 15.473], [7.401, 3.37, 12.666], [4.773, 5.069, 15.067], [8.54, 6.955, 18.308], [8.056, 1.592, 18.48], [6.344, 5.802, 17.557], [2.76, 2.581, 15.608], [8.326, 8.856, 15.86], [9.499, 5.87, 17.066], [2.735, 8.486, 16.397], [8.318, 3.01, 17.255], [5.006, 4.784, 16.837], [1.59, 3.696, 14.664], [4.089, 1.008, 15.722], [5.757, 9.793, 13.85], [8.063, 0.818, 12.612], [1.954, 8.034, 12.718], [5.402, 1.677, 16.886], [2.434, 5.456, 13.0], [7.397, 9.803, 13.199]]}, "run_times": ["melt and quench of 2 cells with the learned potential PET-MAD, 64 runs (167 atoms): 2,276 to 6,122 s each on 4 vCPUs (AMD EPYC, Intel Xeon).", "r²SCAN relaxation, 128 runs (167 atoms): 87 to 890 s each on 16 vCPUs (AMD EPYC, Intel Xeon).", "HSE06 single point, 4 runs (167 atoms): 673 to 1,024 s each on 16 vCPUs (AMD EPYC, Intel Xeon)."]}